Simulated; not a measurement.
{"material": "P4₂/mnm RuO₂(110) on Pm-3m TiRe(100)", "family": "joints between two conductors", "design": {"substrate": "TiRe", "film": "RuO2", "fit": 1}, "method": "One abrupt interface between two stoichiometric slabs in vacuum, at 0 K, with the film strained to the substrate. Indices are on the axes of each space group's standard setting. Each crystal was relaxed beforehand in r²SCAN+rVV10 in VASP. The learned potential PET-MAD ranked its faces and endings, and with D3 chose the arrangement, and but for magnetic metals and some other magnets set the film's thinning and inner displacements and each slab's far face, which DFT holds as they are. r²SCAN+rVV10 in our DFT code (PAW, 480 eV, dipole correction) relaxed up to 6 Å on each side of the interface, and the same atoms of each slab alone, for up to three pairs of endings. The values are those of the pair with the highest work of separation less the cost of its two cuts, which is the potential's less what the bare slabs gain in DFT.", "check_against_measurements": {"summary": "The works were compared with published values for 30 pairs. The 6 pairs of solid elements, whose values rest on estimated surface energies, were 0.27 J/m² off (root mean square), but the 24 of a metal on a carbide, nitride or boride, mostly measured as liquid drops and then raised by 28% (the median by which the solid metals' calculated surface energies exceed their liquids' measured surface tensions), were 1.3 J/m² too high on average, and their differences hardly beat predicting none (1.15 against 1.26 J/m²). The work functions of 41 faces, nearly all of elements, were 0.31 eV off, and 0.11 eV too low on average. Works between other compounds, and the distance, are unchecked. About a fifth of the library was added after this comparison: most of its magnets, ordered alloys and semimetals, every crystal of over 24 atoms, and those with Pr, Nd or a noble gas.", "properties": {"work of separation": {"bar": "missed, with an error in a change of 1.18 J/m², against a bar of 0.45 and 1.44 for predicting no change", "least_change_taken_as_resolved": "1.45 J/m²"}, "contact potential": {"bar": "missed, with an error in a change of 0.41 eV, against a bar of 0.30 and 0.82 for predicting no change", "least_change_taken_as_resolved": "0.45 eV"}}}, "warnings": ["Nothing tests whether the two crystals would react, or whether this interface could be grown. Other faces, endings or oxygen contents can give very different values."], "substrate": {"formula": "TiRe", "space_group": "Pm-3m", "lattice_lengths_A": [3.097, 3.097, 3.097], "face": "(100)", "cells_in_the_ending": 1, "outer_planes_before_relaxing": "Ti, Re at 1.5 Å", "bare_work_function_eV": 3.48}, "film": {"formula": "RuO2", "space_group": "P4_2/mnm", "lattice_lengths_A": [4.469, 4.469, 3.11], "face": "(110)", "cells_in_the_ending": 1, "outer_planes_before_relaxing": "O, Ru₂O₂ at 1.2 Å, O at 2.5 Å", "note": "The lattice lengths are the unstrained crystal's, and the bare levels the strained film's.", "bare_work_function_eV": 5.46}, "fit": "1 cell of RuO₂(110) on 2 of TiRe(100), with [001] along [010], in 19.2 Å² and 40 atoms; the film is strained by −0.4% and −2.0% in the plane and +0.5% along its normal", "values": {"work_of_separation_J_per_m2": 6.14, "shortest_distance_across_A": 1.97, "contact_potential_eV": 1.97}, "standard_errors": {}, "definitions": {"work_of_separation_J_per_m2": "The energy to part the interface into two relaxed slabs, with the film still strained.", "shortest_distance_across_A": "The shortest distance between an atom of the substrate and one of the film.", "contact_potential_eV": "The film's work function less the substrate's, on the bare faces that join."}, "search": ["the learned potential PET-MAD, with D3's dispersion, relaxed 32 placings of 2 pairs of endings, and has a work of separation of 6.61 J/m² for this one", "TiRe ends, before relaxing and in one cell of its face, in Ti, Re at 1.5 Å", "RuO₂ ends, before relaxing and in one cell of its face, in O, Ru₂O₂ at 1.2 Å, O at 2.5 Å"], "other_endings": [], "bonding": "shortest distance across 1.97 Å (O–Ti, the film's atom first); contacts within 1.17 times their covalent radii and 0.7 Å of both atoms' shortest: O–Ti 31.3 per nm² at 1.97–2.27 Å, O–Re 5.2 per nm² at 2.21 Å, Ru–Ti 10.4 per nm² at 2.66 Å, Ru–Re 5.2 per nm² at 3.28 Å", "structure": {"cell_A": [[3.097, 0.0, 0.0], [0.0, 6.194, 0.0], [0.0, 0.0, 38.4]], "symbols": "Re Ti Re Ti Re Ti Re Ti Re Ti Re Ti Re Ti Re Ti O Ru Ru O O O O Ru Ru O O O O Ru Ru O O O O Ru Ru O O O", "substrate_atoms": 16, "positions_from_the_learned_potential_A": [[1.55, 1.55, 7.55], [0.0, 0.0, 8.92], [1.55, 1.55, 10.46], [3.1, 0.0, 12.01], [1.55, 1.55, 13.55], [0.0, 6.18, 15.1], [1.55, 1.55, 16.57], [0.0, 6.19, 18.21], [1.55, 4.65, 7.55], [0.0, 3.1, 8.92], [1.55, 4.65, 10.46], [3.1, 3.1, 12.01], [1.55, 4.64, 13.56], [0.01, 3.11, 15.1], [1.55, 4.64, 16.74], [0.01, 3.09, 18.21], [1.55, 4.65, 30.85], [1.56, 1.55, 29.57], [0.01, 4.64, 29.74], [0.01, 2.73, 29.71], [0.01, 0.37, 29.71], [1.56, 4.64, 28.45], [1.56, 1.55, 27.69], [1.56, 4.65, 26.51], [0.01, 1.55, 26.47], [0.01, 5.84, 26.49], [0.01, 3.45, 26.49], [1.56, 1.55, 25.25], [1.56, 4.65, 24.55], [1.56, 1.55, 23.37], [0.01, 4.65, 23.27], [0.01, 2.75, 23.33], [0.01, 0.35, 23.33], [1.55, 4.65, 22.01], [1.55, 1.55, 21.44], [1.56, 4.64, 19.97], [0.01, 1.55, 20.28], [0.01, 5.83, 20.15], [0.01, 3.45, 20.15], [1.55, 1.54, 18.78]], "relaxed_positions_A": [[1.55, 1.55, 7.55], [0.0, 0.0, 8.92], [1.55, 1.55, 10.46], [3.1, 0.0, 12.01], [1.55, 1.55, 13.55], [0.0, 6.18, 15.12], [1.55, 1.55, 16.58], [0.0, 6.19, 18.23], [1.55, 4.65, 7.55], [0.0, 3.1, 8.92], [1.55, 4.65, 10.46], [3.1, 3.1, 12.01], [1.55, 4.65, 13.55], [0.0, 3.11, 15.12], [1.55, 4.65, 16.73], [0.0, 3.1, 18.23], [1.55, 4.65, 30.93], [1.56, 1.55, 29.64], [0.0, 4.64, 29.82], [0.01, 2.73, 29.79], [0.01, 0.37, 29.79], [1.56, 4.64, 28.53], [1.55, 1.55, 27.77], [1.56, 4.65, 26.59], [0.01, 1.55, 26.55], [0.01, 5.84, 26.57], [0.01, 3.45, 26.57], [1.55, 1.55, 25.33], [1.55, 4.65, 24.63], [1.55, 1.55, 23.45], [0.01, 4.64, 23.34], [0.01, 2.76, 23.42], [0.01, 0.34, 23.42], [1.55, 4.64, 22.1], [1.55, 1.55, 21.53], [1.55, 4.65, 20.01], [0.01, 1.55, 20.39], [0.01, 5.84, 20.16], [0.01, 3.45, 20.16], [1.55, 1.55, 18.79]], "largest_force_eV_per_A": 0.041}, "run_times": ["structure search with the learned potential PET-MAD and D3 (40 atoms): 139 s on 16 vCPUs (AMD EPYC).", "r²SCAN+rVV10 relaxation of a slab in our DFT code, 3 runs (16 to 40 atoms): 27 to 103 s each on 16 vCPUs (AMD EPYC, Intel Xeon).", "r²SCAN+rVV10 single point of a slab in our DFT code, 3 runs (16 to 40 atoms): 19 to 76 s each on 16 vCPUs (Intel Xeon)."]}